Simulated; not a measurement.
{"formula": "CeGdAl2O6", "space_group": "Imm2", "property": "electric field gradients and quadrupole couplings", "method": {"name": "r²SCAN+U (U = 1 eV on Ce)", "program": "dft", "known_error": "In our tests on 74 crystals, none a known magnet or with a U, 83 quadrupole couplings lay typically 10% from the measured ones, but small ones can be far off, and in four salts with nearly degenerate d orbitals Fe's Mössbauer splittings were mostly 1.6 to 3 times too large."}, "notes": ["The gradients are for atoms at rest. Vzz is the tensor's principal value of largest size. A coupling is the size of eQVzz/h, for the isotope's tabulated quadrupole moment Q (Stone, IAEA, INDC(NDS)-0833, 2021). A site's number counts its element's sites in the structure's order.", "Spin–orbit coupling is left out, which can move the gradients at and beside Ce and Gd. In our tests it moved some heavy elements' by next to nothing, and Bi's in Bi₂Se₃ by over half.", "The gradient at Gd is less sure than the known error says: in our tests on three metals, Gd's was 0.4 to 1.6 times the measured one.", "The remaining notes are on the crystal's structure and ground state.", "In our tests on UO₂, CeO₂ and CeF₃, the gap in r²SCAN+U was about 1 to 3 eV too narrow (against the measured gaps in Chen and Kaltsoyannis, J. Phys. Chem. C 126, 11426, 2022; Lukens et al., Chemical Science, 2023; and Itoh et al., Journal of Luminescence, 2009).", "r²SCAN+U can choose the wrong magnetic order, or give one to a crystal that really has none."], "caution": "The crystal's structure or ground state is in some doubt; see the notes after the results.", "structure": {"cell": {"a": 5.298, "b": 7.481, "c": 5.322}, "sites": [["Ce", "2a", 0, 0, 0], ["Gd", "2b", 0, 0.5, 0.0111], ["Al", "4d", 0, 0.2499, 0.5016], ["O", "2a", 0, 0, 0.4431], ["O", "2b", 0, 0.5, 0.5738], ["O", "8e", 0.2448, 0.2849, 0.2455]], "relaxed_in": "r²SCAN+U (U = 1 eV on Ce)", "starting_structure": "a guess, made by putting other elements into another crystal's structure, and relaxing or resizing it with learned potentials"}, "values": {"sites": {"Ce": {"Vzz_1e21_V_per_m2": null}, "Gd": {"Vzz_1e21_V_per_m2": -9.24, "asymmetry": 0.5, "isotope": "155Gd", "quadrupole_coupling_size_MHz": 284, "highest_NQR_line_MHz": 148}, "Al": {"Vzz_1e21_V_per_m2": -0.157, "asymmetry": 0.19, "Vzz_axis": "at 46° to its shortest bond (to O)", "isotope": "27Al", "quadrupole_coupling_size_MHz": 0.556, "highest_NQR_line_MHz": 0.166}, "O1": {"Vzz_1e21_V_per_m2": -2.46, "asymmetry": 0.73, "isotope": "17O", "quadrupole_coupling_size_MHz": 1.52, "highest_NQR_line_MHz": 0.421}, "O2": {"Vzz_1e21_V_per_m2": 2.22, "asymmetry": 0.18, "isotope": "17O", "quadrupole_coupling_size_MHz": 1.37, "highest_NQR_line_MHz": 0.409}, "O3": {"Vzz_1e21_V_per_m2": 2.06, "asymmetry": 0.46, "isotope": "17O", "quadrupole_coupling_size_MHz": 1.27, "highest_NQR_line_MHz": 0.368}}}, "ground_state": {"method": "r²SCAN+U", "program": "dft", "energy_above_hull_meV_per_atom": 11, "magnetic_order": "ferrimagnetic", "kind_of_order_is_decided_in_this_method": false}, "notes_on_the_results": {"notes": ["In 10²¹ V/m², Vzz comes out as −8.23 (asymmetry 0.48) at Ce. That isn't given as a value, since the f shell may be partly filled, and this calculation can't be relied on for which of its orbitals are filled.", "By Löwdin's projections, Al's p orbital along the axis of Vzz holds 0.46 electrons, and the two across it 0.46 each on average. These counts move charge from anions to cations, so they compare only between sites with like neighbours, and to about 0.03 electron. In our tests an imbalance of under 0.2 electron followed the gradient poorly.", "The gradients are those of the magnetic state, whose order, uneven filling of the orbitals or slight distortion can give a site a gradient or an asymmetry that the structure's symmetry forbids. Where it makes a site's atoms differ, the largest is given. Vzz runs from −0.157 to −0.124 at Al and from +1.98 to +2.06 at O3. An NQR line leaves out the hyperfine field of that order, which would split it.", "The remaining notes are on the crystal's structure and ground state.", "The magnetic order is undecided, since the lowest states are too close to rank with confidence.", "The electrons with a U may settle in several states, and this is the lowest that a search found in this cell."]}, "run_times": {"this_property": ["r²SCAN+U single point with electric field gradients (10 atoms, 384 k-points, spin-polarised): 90 s on 16 vCPUs (Intel Xeon).", "r²SCAN+U single point (10 atoms, 384 k-points, spin-polarised): 61 s on 16 vCPUs (Intel Xeon).", "Together these used 40 vCPU-minutes."]}}